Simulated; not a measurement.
{"formula": "KCu2H3P2O8F2", "space_group": "C2/m", "property": "band gap and magnetic moments under pressure", "method": {"name": "r²SCAN, from cells of slightly less and more volume with the shape and atoms relaxed, at 0 K", "program": "dft", "known_error": "In our tests of r²SCAN on nine mostly stiff crystals without moments, the gap's dE/d ln V was on average 1.0 eV from the measured one and its dE/dP 7 meV per GPa, though a soft crystal's error per GPa can be many times that, and those tests say nothing of a magnet's slopes."}, "notes": ["The remaining notes are on the crystal's structure and ground state.", "r²SCAN can choose the wrong magnetic order, or give one to a crystal that really has none."], "caution": "Some of these results are doubtful; see the notes after them.", "values": {"gap_slope_with_pressure_meV_per_GPa": -18.9, "gap_slope_with_log_volume_eV": 0.85, "least_direct_gap_slope_with_log_volume_eV": 1.0, "log_moment_slope_with_log_volume": -0.01, "hydrostatic_bulk_modulus_GPa": 44.8}, "structure": {"cell": {"a": 9.085, "b": 6.35, "c": 7.826, "beta": 118.35}, "sites": [["K", "2a", 0, 0, 0], ["Cu", "4f", 0.25, 0.25, 0.5], ["H", "2c", 0, 0, 0.5], ["H", "4i", 0.1973, 0, 0.7076], ["P", "4i", 0.4351, 0, 0.2389], ["O", "4i", 0.151, 0, 0.5678], ["O", "4i", 0.3133, 0, 0.3176], ["O", "8j", 0.0357, 0.2988, 0.2717], ["F", "4i", 0.3178, 0, 0.0075]], "relaxed_in": "r²SCAN", "starting_structure": "a calculated one from the Materials Project"}, "ground_state": {"method": "r²SCAN", "program": "dft", "energy_above_hull_meV_per_atom": 4, "band_gap_eV": 1.47, "magnetic_order": "antiferromagnetic"}, "notes_on_the_results": {"notes": ["With 2% less and more volume (steps of 0.02 in ln V), and the shape and atoms relaxed, in the same magnetic order, the pressure changes by +0.98 and −0.81 GPa, which is a bulk modulus of 44.8 GPa. Each 1% of volume changes a by 0.18%, b by 0.29% and c by 0.52%, and the angles too.", "The r²SCAN gap changes by −17 meV when squeezed and by +17 meV when stretched, so dE/d ln V is 0.85 eV and dE/dP is −18.9 meV per GPa.", "The least direct gap changes by −20 meV when squeezed and by +19 meV when stretched, so its dE/d ln V is 1.00 eV and its dE/dP is −22.2 meV per GPa.", "The integral of the spin density's size, which is 0.11 μB per atom, changes by +0.01% when squeezed and by −0.03% when stretched, so d ln m/d ln V is −0.01.", "A slope of under 1 eV in the volume is within the method's error, so even its sign is unsure.", "The remaining notes are on the crystal's structure and ground state.", "Without a U, the gap in r²SCAN of a compound with moments on an open d shell can be several times too narrow."]}, "run_times": {"this_property": ["r²SCAN relaxation in a fixed cell, 9 runs (18 atoms, 192 k-points, spin-polarised): from 22 s (2 steps) to 79 s (7 steps) on 16 vCPUs (AMD EPYC), summing to 8.7 min.", "r²SCAN single point with band energies, 3 runs (18 atoms, 192 k-points, spin-polarised): from 22 s (bands at 81 k-points) to 36 s (bands at 102 k-points) on 16 vCPUs (AMD EPYC), summing to 85 s.", "Together these used 2.7 vCPU-hours."]}}